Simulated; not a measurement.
{"formula": "FrRb2Au3", "space_group": "P4/mmm", "property": "refractive index and optical absorption", "method": {"name": "r²SCAN with spin–orbit coupling, by independent particles, with the shift that would give HSE06's gap without the coupling, and without excitons, local fields or phonons", "program": "dft", "known_error": "In our tests it missed 15 measured gaps of compounds of Tl, Pb or Bi by 0.4 eV on average, mostly too low, and eight refractive indices were 4% too high."}, "notes": ["Each transition is smeared by 0.1 eV, which limits how well an onset is placed.", "The remaining notes are on the crystal's structure and ground state.", "Nearly all the compounds of Fr from which the hull is built are copies of like elements' compounds, so a missing competing phase is likelier than usual.", "In an intermetallic compound, boride, carbide or silicide of a transition metal, the gap in r²SCAN can be too wide as well as too narrow."], "caution": "Some of these results are doubtful; see the notes after them.", "values": {"refractive_index_at_long_wavelengths": 2.55, "electronic_permittivity": 6.48, "refractive_index_at_589_nm": 3.18, "refractive_index_at_589_nm_by_polarisation": {"across c": 3.18, "along c": 3.2}, "birefringence_at_long_wavelengths": 0.055, "birefringence_at_589_nm": 0.023, "abbe_number": null, "onset_of_direct_absorption_at_1_per_μm_eV": 1.66, "onset_above_band_gap_eV": 1.13, "onset_of_direct_absorption_at_10_per_μm_eV": 2.16, "direct_absorption_at_589_nm_per_μm": 8.2, "efficiency_of_an_ideal_solar_cell_0.5_μm_thick_by_direct_absorption_percent": 5.5}, "structure": {"cell": {"a": 4.187, "c": 12.474}, "sites": [["Fr", "1a", 0, 0, 0], ["Rb", "2g", 0, 0, 0.3396], ["Au", "1d", 0.5, 0.5, 0.5], ["Au", "2h", 0.5, 0.5, 0.183]], "relaxed_in": "r²SCAN", "starting_structure": "a guess, made by putting other elements into another crystal's structure, with its cell estimated from like compounds, by learned potentials and a fit to DFT's volumes"}, "ground_state": {"method": "r²SCAN", "program": "dft", "energy_above_hull_meV_per_atom": 21, "magnetic_order": "none"}, "notes_on_the_results": {"notes": ["Every transition is moved up by 0.04 eV, which without the coupling would make the least direct gap 1.80 eV, as in HSE06. The coupling narrows r²SCAN's least direct gap by 0.28 eV, to 1.48 eV, which the shift makes 1.52 eV. It narrows r²SCAN's band gap by 0.03 eV, and the same change turns the 0.56 eV in HSE06 into 0.53 eV.", "The polarisations' onsets lie close together: their spread, from where one reaches 1 per μm to where all do, is 0.02 eV.", "Up to 9 eV, the mean ε₂, smoothed by 0.1 eV, has peaks of 9.8 at 3.5 eV and 2.5 at 7.6 eV.", "Light of 589 nm lies above the direct gap, so the index there is the real part of a complex one, which we haven't tested and which can change fast with the wavelength. The mean index rises by 0.0527 from 656 to 486 nm, for an Abbe number of 41.5, which doesn't count, since the crystal absorbs at or near those wavelengths.", "Sunlight (AM1.5G) offers 65.9 mA/cm² above the band gap of 0.53 eV, of which a film 500 nm thick on a mirror, with no reflection at its front, absorbs 24.7 by direct transitions. With only the radiative loss of a perfect absorber with that gap, a film's efficiency would be 5.5%. With so indirect a gap a real film also absorbs with a phonon's help, as silicon does, and could be far more efficient.", "Without the coupling, by the same functional and shift, absorption would reach 1 per μm at 1.90 eV, which is 1.34 eV above its band gap of 0.56 eV; at 589 nm the absorption would be 5.5 per μm and the index 3.14; a film's efficiency would be 4.2%.", "The onsets share the error of HSE06's gap. In our tests on 27 semiconductors to which it gave under 1 eV, HSE06 missed the measured gap by 0.2 eV on average."]}, "run_times": {"this_property": ["r²SCAN single point, 2 runs (6 atoms): 15 s (50 k-points) and 20 s (243 k-points) on 4 vCPUs (Intel Xeon).", "HSE06 single point with band energies (6 atoms, 147 k-points, bands at 4 k-points): 56 s on 32 vCPUs (Intel Xeon).", "r²SCAN+SOC single point with band energies (6 atoms, 50 k-points, with a search for the band edges over many further k-points): 49 s on 16 vCPUs (AMD EPYC).", "r²SCAN+SOC single point with independent-particle optics (6 atoms, 128 k-points, 8,192-point k-mesh for the optics, 76 empty bands): 19 min on 32 vCPUs (Intel Xeon).", "r²SCAN single point with independent-particle optics (6 atoms, 128 k-points, 8,192-point k-mesh for the optics, 38 empty bands): 4.7 min on 16 vCPUs (Intel Xeon).", "r²SCAN single point with independent-particle optics (6 atoms, 100 k-points, 38 empty bands, k·p interpolation between the k-points): 3.7 min on 4 vCPUs (Intel Xeon).", "Together these used 13 vCPU-hours."]}}